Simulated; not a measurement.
{"formula": "Cu2Sn", "space_group": "Fd-3m", "property": "Mössbauer parameters", "of": {"nucleus": "119Sn"}, "method": {"name": "r²SCAN", "program": "dft", "known_error": "In our tests its isomer shifts missed 27 measured ones by 0.12 mm/s on average, and its splittings were typically a quarter off, and too large for tin(II)."}, "notes": ["The parameters are for atoms at rest. Velocities are for the γ ray of 23.87 keV.", "The isomer shift is against CaSnO₃ or SnO₂, from the density at the nucleus by a straight line that is fitted to the measured shifts of 27 sites. How well it ranks similar crystals hasn't been tested.", "The values leave out spin–orbit coupling.", "The remaining notes are on the crystal's structure and ground state.", "r²SCAN puts grey tin, the reference for Sn, about 0.1 eV per atom too far below white tin, the metal (against the real difference in Mehl et al., arXiv:2010.07168). So a metal's formation energy can be about 0.1 eV too high for each Sn atom, as our fit to measured intermetallics also finds, with a wide scatter. That changes its energy above the hull only where elemental Sn is a competing phase."], "caution": "The crystal's structure or ground state is in some doubt; see the notes after the results.", "structure": {"origin_choice": 2, "cell": {"a": 7.168}, "sites": [["Cu", "16c", 0, 0, 0], ["Sn", "8b", 0.375, 0.375, 0.375]], "relaxed_in": "r²SCAN", "starting_structure": "a calculated one from the Open Quantum Materials Database"}, "values": {"sites": {"Sn": {"isomer_shift_mm_per_s": 2.37, "quadrupole_splitting_mm_per_s": 0}}}, "ground_state": {"method": "r²SCAN", "program": "dft", "energy_above_hull_meV_per_atom": 109, "magnetic_order": "none"}, "notes_on_the_results": {"notes": ["By Löwdin's projections, Sn's valence shell holds 1.62 s and 2.85 p electrons. These counts move charge from anions to cations, so they compare only between sites with like neighbours, and to about 0.03 electron. In a few test crystals an s electron was worth about +3.6 mm/s of shift, and a p electron −0.4.", "The remaining notes are on the crystal's structure and ground state.", "Another structure of this formula, one from Alexandria in space group P4/nmm, lies 69 meV per atom below the crystal."]}, "run_times": {"this_property": ["r²SCAN single point with electric field gradients, 2 runs (6 atoms): 15 s (2,000 k-points) and 23 s (16×16×16 k-mesh) on 4 vCPUs (Intel Xeon).", "r²SCAN single point (6 atoms, 1,024 k-points): 15 s on 4 vCPUs (Intel Xeon).", "Together these used 3.5 vCPU-minutes."]}}